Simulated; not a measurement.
{"formula": "KCdP", "space_group": "P4/nmm", "property": "effective masses", "method": {"name": "r²SCAN+rVV10 without spin–orbit coupling or phonons, as the bare bands' conductivity masses, averaged over each edge's carriers at 300 K", "program": "The DFT code and BoltzTraP2 26.3.1", "known_error": "In our tests against HSE06 with spin–orbit coupling, r²SCAN's mean masses were 8% off for the electrons of 12 semiconductors and 13% off for the holes of nine, which were mostly too light."}, "notes": ["A carrier's mass is the harmonic mean over directions.", "The distance to the next band is the least at one k-point, among the states within 0.1 eV of the edge.", "Spin–orbit coupling splits a degenerate valence top, and can make the holes' density-of-states mass lighter."], "caution": "The crystal's structure or ground state is in some doubt; see the notes after the results.", "structure": {"origin_choice": 2, "cell": {"a": 4.443, "c": 7.684}, "sites": [["K", "2c", 0.25, 0.25, 0.3539], ["Cd", "2a", 0.75, 0.25, 0], ["P", "2c", 0.25, 0.25, 0.7962]], "relaxed_in": "r²SCAN+rVV10", "starting_structure": "a calculated one, made by putting other elements into a structure from the Materials Project or the Crystallography Open Database and relaxing it with the learned potential PET-OMat"}, "values": {"electron_mass_mₑ": 0.16, "electron_masses_by_direction_mₑ": {"in the ab plane": 0.15, "along c": 0.19}, "electron_density_of_states_mass_mₑ": 0.16, "effective_density_of_conduction_states_at_300_K_per_cm3": 1.6e+18, "conduction_bottom_at": "Γ", "distance_to_the_next_conduction_band_eV": 0.08, "hole_mass_mₑ": 0.57, "hole_masses_by_direction_mₑ": {"in the ab plane": 0.38, "along c": 27}, "hole_density_of_states_mass_mₑ": 2.8, "effective_density_of_valence_states_at_300_K_per_cm3": 1.2e+20, "valence_top_at": "Z", "distance_to_the_next_valence_band_eV": 0.0}, "ground_state": {"method": "r²SCAN+rVV10", "program": "dft", "energy_above_hull_meV_per_atom": 0, "magnetic_order": "none"}, "notes_on_the_results": {"notes": ["Two bands meet at the valence top, to within 5 meV.", "The remaining notes are on the crystal's structure and ground state.", "An estimate puts this formula's other structure higher. It rests on a stored DFT result in the DFT code's r²SCAN, shifted by a fit to the scale of the DFT code's r²SCAN+rVV10. Only the shift depends on a structure that a learned potential relaxed.", "At its size, the gap in r²SCAN+rVV10 is typically 20 to 40% too narrow, by our tests, and can be under half the real one."]}, "run_times": {"this_property": ["r²SCAN+rVV10 single point with band energies, 3 runs (6 atoms, 75 k-points): from 4 s (bands at 50 k-points) to 15 s (bands at 124 k-points) on 4 vCPUs (AMD EPYC), summing to 24 s.", "r²SCAN+rVV10 single point with band energies, 4 runs (6 atoms, 75 k-points): from 4 s (bands at 247 k-points) to 6 s (bands at 248 k-points) on 16 vCPUs, summing to 19 s.", "BoltzTraP2, band interpolation and Boltzmann transport (6 atoms, 4 bands, 645 irreducible k-points): 18 s on 4 vCPUs (AMD EPYC).", "Together these used 7.9 vCPU-minutes."]}}